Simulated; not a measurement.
{"formula": "C6H3Br3N2", "space_group": "Pca2_1", "property": "relaxed structure and formation energy", "method": {"name": "r²SCAN+rVV10", "program": "dft", "known_error": "On molecular and organic crystals with hydrogen in our tests, none with a Hubbard U, it put 14 formation energies 0.1 eV per atom below their measured enthalpies, and made volumes 5% too small, on average. Its competing phases and elements may have used any of our builds. Put on one zero, their energies agreed within 0.13 meV per atom in nine of ten, but about one magnetic run in fifty ended in another state."}, "notes": ["The hull is built from a list of measured and predicted phases of these elements, in the same method. Most of those were relaxed by a learned potential and then loosely by DFT, which in a few left the potential's cell as it was.", "The formation energy leaves out zero-point energy, which matters with so much hydrogen.", "The cohesive energy is relative to free atoms, and not to free molecules.", "An organic compound can lie far above the hull and still keep, since its bonds change only over high barriers.", "The groups are judged by their atoms' distances, and leave out bonds to metals.", "A label such as C1 counts that element's sites, in the structure's order.", "The formation energy is relative to graphite, H₂ molecules, N₂ molecules and solid Br₂.", "Our list of phases has no other structure of this formula, so none was compared.", "In a crystal of molecules, the gap in r²SCAN+rVV10 was typically 35 to 45% narrower than by G₀W₀ in our tests."], "structure": {"cell": {"a": 7.612, "b": 7.039, "c": 15.583}, "sites": [["C", "4a", 0.0938, 0.1229, 0], ["C", "4a", 0.1097, 0.4108, 0.3086], ["C", "4a", 0.1589, 0.2808, 0.0406], ["C", "4a", 0.1739, 0.3269, 0.6805], ["C", "4a", 0.207, 0.3737, 0.2502], ["C", "4a", 0.2194, 0.0226, 0.1126], ["H", "4a", 0.024, 0.445, 0.3606], ["H", "4a", 0.0611, 0.2469, 0.7045], ["H", "4a", 0.1228, 0.4555, 0.6505], ["N", "4a", 0.1321, 0.9625, 0.0454], ["N", "4a", 0.2418, 0.2137, 0.1137], ["Br", "4a", 0.0286, 0.8891, 0.3966], ["Br", "4a", 0.1474, 0.5393, 0.0171], ["Br", "4a", 0.1908, 0.8684, 0.6993]], "relaxed_in": "r²SCAN+rVV10", "before_relaxation": {"source": "a measured one from the Crystallography Open Database", "space_group": "Pca2_1", "cell": {"a": 7.801, "b": 7.111, "c": 15.64}, "sites": [["C", "4a", 0.0906, 0.1178, 0], ["C", "4a", 0.1136, 0.4106, 0.3043], ["C", "4a", 0.1551, 0.271, 0.039], ["C", "4a", 0.1788, 0.3179, 0.678], ["C", "4a", 0.2064, 0.3692, 0.2473], ["C", "4a", 0.2145, 0.0182, 0.1107], ["H", "4a", 0.042, 0.435, 0.3476], ["H", "4a", 0.0817, 0.2448, 0.7016], ["H", "4a", 0.1317, 0.4338, 0.652], ["N", "4a", 0.1283, 0.9574, 0.0444], ["N", "4a", 0.237, 0.2069, 0.1115], ["Br", "4a", 0.0305, 0.8934, 0.397], ["Br", "4a", 0.1433, 0.5281, 0.015], ["Br", "4a", 0.1966, 0.8656, 0.6967]]}}, "values": {"formation_energy_eV_per_atom": 0.265, "energy_above_hull_meV_per_atom": 469, "cohesive_energy_eV_per_atom": 4.54, "band_gap_eV": 3.75, "gap_is_direct": false, "least_direct_gap_eV": 3.78, "density_g_per_cm3": 2.73, "volume_Å3_per_atom": 14.91, "magnetic_order": "none", "covalent_groups_of_non_metals_per_formula_unit": {"C6H3Br3N2": 1}, "dimensions_of_bonding": 0, "is_polar": true, "nearest_neighbours_Å": {"C–H": 1.07, "C–C": 1.2, "C–N": 1.31, "C–Br": 1.86}, "neighbours": {"C1 and C3": "1 N at 1.36 to 1.39 Å, 1 C at 1.37 Å (N–C–C 106 to 111°) and 1 Br at 1.86 Å", "C2": "1 H at 1.07 Å and 1 C at 1.20 Å", "C4": "2 H at 1.09 Å (107° apart), 1 C at 1.45 Å and 1 N at 1.46 Å (C–C–N 113°)", "C5": "2 C at 1.20 and 1.45 Å (179° apart)", "C6": "2 N at 1.31 and 1.36 Å (113° apart) and 1 Br at 1.86 Å", "H1, H2 and H3": "1 C at 1.07 to 1.09 Å", "N1": "2 C at 1.31 and 1.36 Å (105° apart)", "N2": "3 C (1 at 1.36, 1 at 1.39 and 1 at 1.46 Å)", "Br1, Br2 and Br3": "1 C at 1.86 Å"}, "lowest_mixture_of_other_formulas": [{"formula": "NH4Br3", "space_group": "Pnma", "share_of_atoms": 0.429, "formation_energy_eV_per_atom": -0.467, "structure_is_by_analogy": true}, {"formula": "C", "share_of_atoms": 0.429}, {"formula": "N2", "space_group": "P4_2/mnm", "share_of_atoms": 0.089, "formation_energy_eV_per_atom": -0.047, "structure_is_from": "the Materials Project"}, {"formula": "Br2", "share_of_atoms": 0.054}], "energy_above_that_mixture_meV_per_atom": 469}, "measured": ["Measured at 173 K: a = 7.801 Å, b = 7.111 Å and c = 15.640 Å (Froschauer et al., Crystals, 2012; COD 1508473). The relaxed volume is 3.8% smaller. In the measured cell, the relaxed fractional coordinates put every atom but H within 0.09 Å of its measured place, and every H within 0.24 Å. A measured place of H is often rough, above all where it was found with X-rays, which hardly see H and put it too near the atom that it is bonded to.", "Measured: volume 15.49 Å³/atom (173 K, diffraction)."], "notes_on_the_results": {"notes": ["DFT reaches this structure both by itself and after a learned potential has taken the relaxation's first steps. No distortion of lower symmetry was looked for, except any that an order of spins or orbitals brings, so the crystal may be unstable against one.", "The strongest bonds, judged by their lengths, form separate C₆H₃N₂Br₃ groups, and the shortest contact between those is H–Br at 2.77 Å. Between atoms other than H it is N–Br at 3.01 Å.", "The relaxed crystal is itself among the listed phases, and the Materials Project or the COD lists a sample in its space group.", "No moments survive from a start with parallel spins.", "The band gap is indirect, from the zone-boundary point k = (0, 0.5, 0) to the zone-boundary point k = (0.5, 0.5, 0). The least direct gap lies at a point near k = (0.33, 0.5, 0). Here k is in the reciprocal axes of the conventional cell."]}, "run_times": {"relaxation_and_ground_state": ["The learned potential PET-MAD, first guess at the structure, which DFT may not use (56 atoms): 16 s on 4 vCPUs (Intel Xeon).", "r²SCAN+rVV10 single point, 2 runs (56 atoms, 12 k-points, spin-polarised): 34 s each on 16 vCPUs (Intel Xeon).", "r²SCAN+rVV10 relaxation, 5 runs (56 atoms): from 22 s (8 k-points, 7 steps) to 63 s (12 k-points, 11 steps) on 16 vCPUs (Intel Xeon), summing to 4.0 min.", "r²SCAN+rVV10 single point with band energies, 2 runs (56 atoms, 18 k-points): 42 s (bands at 15 k-points) and 75 s (bands at 23 k-points) on 16 vCPUs (Intel Xeon).", "Together these used 1.9 vCPU-hours."]}}